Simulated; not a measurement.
{"formula": "IrPSe", "space_group": "P2_1/c", "property": "relaxed structure and formation energy", "method": {"name": "r²SCAN", "program": "our DFT code", "known_error": "On compounds other than oxides and halides in our tests, it missed measured formation enthalpies by 0.06 eV per atom and volumes by 1.6% on average. Its competing phases and elements may have used any of our builds. Put on one zero, their energies agreed within 0.13 meV per atom in nine of ten, but about one magnetic run in fifty ended in another state."}, "notes": ["A learned potential took the relaxation's first steps, and DFT finished it. No distortion of lower symmetry was looked for, except any that an order of spins or orbitals brings, so the crystal may be unstable against one.", "The values with spin–orbit coupling rest on a further run, with no atom moved. All the others leave it out. In our tests on six compounds, our DFT code and VASP differed by 0.01 eV per atom on average in the coupling's effect on the formation energy.", "The hull is built from a list of measured and predicted phases of these elements, in the same method. Most of those were relaxed by a learned potential and then loosely by DFT, which in a few left the potential's cell as it was.", "In our tests the cohesive energies of 22 transition metals missed by 0.4 eV per atom on average, and a compound carries its elements' errors in proportion.", "The formation energy is relative to fcc Ir, black P (measured enthalpies usually start from red P or else from white P, which lies higher) and trigonal Se.", "The gap in r²SCAN is typically 20 to 30% too narrow, by our tests."], "values": {"formation_energy_eV_per_atom": -0.732, "energy_above_hull_meV_per_atom": 27, "cohesive_energy_eV_per_atom": 5.08, "band_gap_eV": 1.28, "gap_is_direct": false, "least_direct_gap_eV": 1.7, "density_g_per_cm3": 9.77, "volume_Å3_per_atom": 17.12, "magnetic_order": "none", "formation_energy_with_spin_orbit_eV_per_atom": -0.721, "band_gap_with_spin_orbit_eV": 1.27, "least_direct_gap_with_spin_orbit_eV": 1.68, "dimensions_of_bonding": 3, "is_polar": false, "nearest_neighbours_Å": {"Ir–P": 2.33, "P–Se": 2.36}, "neighbours": {"Ir": "3 P at 2.33 Å and 3 Se (1 at 2.50, 1 at 2.55 and 1 at 2.56 Å) [IrP₃Se₃ octahedron, angles 79 to 101°]", "P": "3 Ir at 2.33 Å and 1 Se at 2.36 Å", "Se": "1 P at 2.36 Å and 3 Ir (1 at 2.50, 1 at 2.55 and 1 at 2.56 Å)"}, "shortest_distances_of_other_pairs_Å": {"Ir–Ir": 3.58}, "lowest_mixture_of_other_formulas": [{"formula": "IrP2", "space_group": "P2_1/c", "share_of_atoms": 0.5, "formation_energy_eV_per_atom": -0.829, "structure_is_from": "the Materials Project"}, {"formula": "IrSe2", "space_group": "Pnma", "share_of_atoms": 0.5, "formation_energy_eV_per_atom": -0.416, "structure_is_from": "the Materials Project"}], "energy_above_that_mixture_meV_per_atom": -110}, "measured": ["Measured on IrPSe (pyrite-type derivative): density 10.3 g/cm³ (298 K, ordered, X-ray density).", "Measured on IrPSe (pyrite type, P213): density 10.3 g/cm³ (298 K, ordered, X-ray density)."], "structure": {"cell": {"a": 6.046, "b": 5.83, "c": 5.977, "beta": 102.89}, "sites": [["Ir", "4e", 0.2326, 0.0165, 0.2446], ["P", "4e", 0.1374, 0.1208, 0.8589], ["Se", "4e", 0.3442, 0.6187, 0.1601]], "relaxed_in": "r²SCAN", "before_relaxation": {"source": "a calculated one from the Alexandria database", "space_group": "P2_1/c", "cell": {"a": 6.078, "b": 5.866, "c": 6.014, "beta": 102.64}, "sites": [["Ir", "4e", 0.2329, 0.0163, 0.2448], ["P", "4e", 0.1369, 0.1214, 0.8595], ["Se", "4e", 0.3445, 0.6187, 0.1593]]}}, "notes_on_the_results": {"notes": ["Through its 3 Se, Ir shares an edge with 1 Ir, and corners with 4 Ir (Ir–Se–Ir 117 to 118°). That count leaves out P.", "The crystal lies 27 meV per atom above another structure of this formula, one from our own calculations in space group Pca2_1. That structure has a formation energy of −0.759 eV per atom and 16.6 Å³ per atom, and is listed with 12 atoms in its primitive cell. On its own mesh of k-points, that structure's gap is 1.6 eV in r²SCAN.", "No moments survive from a start with parallel spins.", "The band gap is indirect, from a point near k = (0.41, 0, −0.4) to a point near k = (0.54, 0.44, −0.43). The least direct gap lies at a point near k = (0.5, 0.02, −0.32). Here k is in the reciprocal axes of the conventional cell."]}, "run_times": {"relaxation_and_ground_state": ["The learned potential PET-MAD, first guess at the structure, which DFT may not use (12 atoms): 12 s on 4 vCPUs (AMD EPYC).", "Our DFT code, r²SCAN single point, 3 runs (12 atoms): from 9 s (36 k-points) to 19 s (200 k-points) on 4 vCPUs (AMD EPYC), summing to 42 s.", "Our DFT code, r²SCAN relaxation (12 atoms, 40 k-points, 6 steps): 31 s on 4 vCPUs (Intel Xeon).", "Our DFT code, r²SCAN single point with band energies, 2 runs (12 atoms, 40 k-points): 7 s (bands at 85 k-points) and 24 s (bands at 112 k-points) on 16 vCPUs.", "Our DFT code, r²SCAN single point with band energies, 4 runs (12 atoms, 40 k-points): from 10 s (bands at 15 k-points) to 19 s (bands at 59 k-points) on 4 vCPUs (AMD EPYC), summing to 59 s.", "Our DFT code, r²SCAN+SOC single point with band energies (12 atoms, 36 k-points, bands at 16 k-points): 12 s on 16 vCPUs (AMD EPYC).", "Together these used 21 vCPU-minutes."]}}